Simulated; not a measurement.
{"formula": "SrNbF6", "space_group": "R-3m", "property": "effective masses", "method": {"name": "r²SCAN without spin–orbit coupling or phonons, as the bare bands' conductivity masses, averaged over each edge's carriers at 300 K", "program": "The DFT code and BoltzTraP2 26.3.1", "known_error": "We have no test on magnets or on bands as narrow as its electrons' and holes', whose masses depend strongly on the functional, and whose real carriers often hop as small polarons."}, "notes": ["A carrier's mass is the harmonic mean over directions.", "The distance to the next band is the least at one k-point, among the states within 0.1 eV of the edge.", "A density-of-states mass is that of one band with both spins which would hold as many carriers.", "The moments are held in their order, which a real crystal may have lost at 300 K. Another order, even of nearly the same energy, can halve or double a heavy mass.", "Values are capped at 50 mₑ. A heavier mass is only rough, and the interpolation's noise can make it far too light.", "Coordinates of k are in the reciprocal axes of the conventional cell.", "The remaining notes are on the crystal's structure and ground state.", "r²SCAN can choose the wrong magnetic order, or give one to a crystal that really has none."], "caution": "Some of these results are doubtful; see the notes after them.", "structure": {"cell": {"a": 6.337, "c": 14.621}, "sites": [["Sr", "3a", 0, 0, 0], ["Nb", "3b", 0, 0, 0.5], ["F", "18h", 0.1524, 0.8476, 0.5728]], "relaxed_in": "r²SCAN", "starting_structure": "a calculated one, made by putting other elements into a structure from the Materials Project or the Crystallography Open Database and relaxing it with the learned potential PET-OMat"}, "values": {"electron_mass_mₑ": 7.8, "electron_masses_by_direction_mₑ": {"in the ab plane": 7.6, "along c": 8.2}, "electron_density_of_states_mass_mₑ": 6.2, "effective_density_of_conduction_states_at_300_K_per_cm3": 3.8e+20, "conduction_bottom_at": "Γ", "distance_to_the_next_conduction_band_of_its_spin_eV": 0.0, "distance_to_the_conduction_bottom_of_the_other_spin_eV": 0.45, "hole_mass_mₑ": 32, "hole_masses_by_direction_mₑ": {"in the ab plane": 24, "along c": "over 50"}, "hole_density_of_states_mass_mₑ": 22, "effective_density_of_valence_states_at_300_K_per_cm3": 2.6e+21, "valence_top_at": "near k = (0.35, 0.31, 0.5)", "distance_to_the_next_valence_band_of_its_spin_eV": "over 3", "distance_to_the_valence_top_of_the_other_spin_eV": "over 3"}, "ground_state": {"method": "r²SCAN", "program": "dft", "energy_above_hull_meV_per_atom": 62, "magnetic_order": "ferromagnetic", "kind_of_order_is_decided_in_this_method": false}, "notes_on_the_results": {"notes": ["Two bands of one spin meet at the conduction bottom.", "The valence band comes within 0.02 eV of its top at a point near k = (0.33, 0.33, 0.04) too.", "Holes, whose edge lies at a point near k = (0.35, 0.31, 0.5): 23.5 mₑ in the ab plane and 110 along c, with a harmonic mean of 31.7. Their band comes within 0.02 eV of that edge at a point near k = (0.33, 0.33, 0.04). Their density-of-states mass, that of one band with both spins which would hold as many carriers as all their valleys do, is 21.8 mₑ. At the edge's own wavevector, the next band of its spin lies 5.71 eV lower. Among the states within 0.1 eV of the edge, that vertical distance falls to about 5.51 eV. The other spin's edge lies about 5.55 eV lower.", "The gap of these bands, 0.73 eV, is well under HSE06's, 2.27, so their edges may be other states than the real ones, or have other shapes.", "The remaining notes are on the crystal's structure and ground state.", "The crystal's relaxation began in space group R-3 with 8 atoms in the primitive cell, and ended within 0.03 Å of the higher symmetry of space group R-3m.", "The magnetic order is undecided, since the lowest states are too close to rank with confidence.", "The gap depends on the order: in r²SCAN and on the same k-points, another state, with opposed spins and no net moment, has a gap that is 0.07 eV wider.", "Without a U, the gap in r²SCAN of a compound with moments on an open d shell can be several times too narrow."]}, "run_times": {"this_property": ["r²SCAN single point with band energies, 4 runs (8 atoms, 6×6×6 k-mesh, spin-polarised): from 10 s (bands at 60 k-points) to 19 s (bands at 320 k-points) on 16 vCPUs, summing to 55 s.", "r²SCAN single point with band energies (8 atoms, 6×6×6 k-mesh, bands at 1 k-point, spin-polarised): 12 s on 4 vCPUs (AMD EPYC).", "BoltzTraP2, band interpolation and Boltzmann transport (8 atoms, 5 bands, 168 irreducible k-points): 5 s on 4 vCPUs (AMD EPYC).", "Together these used 16 vCPU-minutes."]}}